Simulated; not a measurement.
{"material": "amorphous Y₀.₈Ta₀.₂O₁.₇ on GaN", "family": "amorphous insulators on GaN and silicon carbide", "design": {"channel": "GaN", "host": "Y", "guest": "Ta", "share": 0.2, "nitrogen": 0}, "what": "one cell of amorphous Y₀.₈Ta₀.₂O₁.₇", "formula": "Ta7Y29O61", "method": "Quenched from the melt with the learned potential PET-MAD, which also gave the vibrations, and relaxed with its cell in r²SCAN (our DFT code). The gap with vibrations is from one snapshot, so its difference from the gap at rest is noisy. A gap is at Γ. It passes over one filled level for every 20 anions, and up to as many empty ones that are spread over fewer than ten atoms. The optical permittivity is from r²SCAN in VASP.", "check_against_measurements": {"summary": "Barriers for holes were compared with 18 photoemission values from three groups, mostly of simple oxides on GaN. A change of insulator within one group's values was 0.63 eV off, against 1.03 eV for predicting no change, but among the metal oxides alone it was hardly better than predicting no change. Barriers for electrons failed the same check (1.6 eV off, no better than no change), and oxynitrides, the interface's own dipole and the other properties are unchecked.", "properties": {"barrier for holes": {"bar": "missed, with an error in a change of 0.63 eV, where 0.5 was allowed and predicting no change gives 1.03", "least_change_taken_as_resolved": "0.65 eV"}}, "failed": {"barrier for electrons": "an error in a change of 1.63 eV, against a bar of 0.50 and 1.60 for predicting no change"}}, "known_limit": "Against 12 measured cases on GaN and SiC, ten of this method's conduction edges were within about 0.8 eV, as often high as low. MgO's was about 3 eV too low, and that of an oxide of Al and Ti 1.5 eV too high. So a change in the barrier for electrons between insulators was no better than predicting none.", "caveats": ["By our own rule, a cell is partly crystallised if its cations' strongest Bragg peak is over half a perfect crystal's. Glassy ones have 0.15 to 0.4 of it, and some lie between.", "The hybrid's gaps of these glasses can miss those of real films by about 2 eV either way. Silica's is 9.9 eV against a measured 8.9 (Afanas'ev and Stesmans, 2000), and MgO's barriers on GaN are 2.3 eV for holes and 0.1 for electrons, against a measured 1.2 and 2.8 (Supardan and colleagues, 2019)."], "quench_ps": 13.8, "partly_crystallised": false, "density_g_cm3": 5.582, "optical_permittivity_zz": 3.823, "gap_ev": {"r2scan": 4.139, "hse06": 5.178, "dielectric_dependent_pbe0": 6.034, "dielectric_dependent_pbe0_with_vibrations": 5.945}, "cations": {"Ta": {"anions_around": 5.714, "median_bond_angstrom": 1.976}, "Y": {"anions_around": 6.345, "median_bond_angstrom": 2.303}}, "largest_force_left_ev_angstrom": 0.044, "structure_from_learned_potential": {"lattice_angstrom": [[11.276, 0.0, 0.0], [0.0, 11.276, 0.0], [0.0, 0.0, 11.276]], "sites_fractional": [["O", 0.846, 0.0353, 0.8085], ["Y", 0.8841, 0.1866, 0.2872], ["Ta", 0.9648, 0.6506, 0.4913], ["Ta", 0.0967, 0.223, 0.5184], ["O", 0.2128, 0.7578, 0.2175], ["O", 0.1177, 0.0517, 0.8381], ["O", 0.9065, 0.5527, 0.3657], ["Y", 0.9966, 0.1894, 0.787], ["O", 0.8462, 0.7474, 0.5603], ["Y", 0.1614, 0.4821, 0.6281], ["O", 0.407, 0.7483, 0.7983], ["Y", 0.3007, 0.0723, 0.3618], ["Y", 0.7346, 0.6502, 0.7149], ["O", 0.5473, 0.151, 0.5695], ["O", 0.0316, 0.0884, 0.6079], ["O", 0.4634, 0.9859, 0.7382], ["O", 0.2652, 0.1425, 0.5645], ["Y", 0.4796, 0.329, 0.1699], ["O", 0.9001, 0.0147, 0.0298], ["O", 0.1291, 0.6558, 0.5402], ["O", 0.2077, 0.023, 0.1789], ["Ta", 0.8838, 0.6426, 0.9713], ["O", 0.3814, 0.0027, 0.0143], ["Y", 0.6714, 0.03, 0.6921], ["O", 0.5897, 0.8709, 0.5233], ["Y", 0.5413, 0.8089, 0.3345], ["Y", 0.2185, 0.7197, 0.8761], ["O", 0.1194, 0.8223, 0.7579], ["O", 0.0223, 0.756, 0.3604], ["Y", 0.8101, 0.4081, 0.4938], ["O", 0.389, 0.9108, 0.2699], ["O", 0.8364, 0.2582, 0.8813], ["O", 0.3373, 0.8498, 0.5761], ["O", 0.2426, 0.5318, 0.814], ["Y", 0.7311, 0.577, 0.2455], ["Y", 0.5686, 0.5967, 0.0229], ["O", 0.6332, 0.8354, 0.7555], ["O", 0.7147, 0.2571, 0.367], ["O", 0.7817, 0.2039, 0.0995], ["Y", 0.4338, 0.5353, 0.7517], ["O", 0.8902, 0.5401, 0.1213], ["O", 0.0926, 0.3077, 0.6718], ["O", 0.9525, 0.7929, 0.1115], ["Y", 0.3511, 0.6038, 0.1963], ["Y", 0.0602, 0.9168, 0.2492], ["Y", 0.2357, 0.7665, 0.4273], ["Y", 0.0417, 0.6343, 0.1935], ["O", 0.0749, 0.2856, 0.9569], ["O", 0.0549, 0.6383, 0.9719], ["Y", 0.4107, 0.1934, 0.7144], ["O", 0.3499, 0.4814, 0.5905], ["O", 0.7531, 0.0664, 0.5201], ["O", 0.1579, 0.378, 0.4596], ["O", 0.1805, 0.5075, 0.1559], ["O", 0.168, 0.942, 0.4272], ["Y", 0.9926, 0.9029, 0.8917], ["Y", 0.1799, 0.9712, 0.6463], ["Y", 0.7828, 0.8826, 0.1402], ["O", 0.6098, 0.5632, 0.8403], ["O", 0.9924, 0.3157, 0.206], ["O", 0.8371, 0.5053, 0.8933], ["O", 0.4041, 0.7624, 0.0435], ["O", 0.4044, 0.4897, 0.0368], ["Ta", 0.6148, 0.134, 0.4156], ["Y", 0.2385, 0.4024, 0.9668], ["Y", 0.908, 0.3565, 0.0389], ["O", 0.9379, 0.26, 0.4649], ["O", 0.3088, 0.2413, 0.8719], ["O", 0.6645, 0.975, 0.0094], ["O", 0.8656, 0.7493, 0.8413], ["O", 0.736, 0.7054, 0.0489], ["O", 0.5012, 0.355, 0.7522], ["O", 0.2925, 0.2696, 0.1233], ["O", 0.3897, 0.4363, 0.2954], ["O", 0.4749, 0.1805, 0.3258], ["O", 0.3978, 0.6757, 0.3859], ["Y", 0.1757, 0.3462, 0.2662], ["Ta", 0.7683, 0.1069, 0.9572], ["Ta", 0.3066, 0.8878, 0.1154], ["Y", 0.5101, 0.9, 0.9109], ["O", 0.1327, 0.1699, 0.3544], ["O", 0.6631, 0.4996, 0.4058], ["O", 0.7295, 0.4539, 0.6571], ["O", 0.6349, 0.1513, 0.8446], ["O", 0.639, 0.4414, 0.1125], ["O", 0.9521, 0.5205, 0.5951], ["Y", 0.7942, 0.9004, 0.4389], ["Ta", 0.4857, 0.815, 0.6493], ["O", 0.8916, 0.9893, 0.2914], ["Y", 0.6796, 0.3711, 0.8168], ["O", 0.7362, 0.7734, 0.3027], ["Y", 0.218, 0.1269, 0.9939], ["Y", 0.4772, 0.515, 0.4549], ["O", 0.547, 0.6547, 0.2108], ["O", 0.5357, 0.6534, 0.6159], ["O", 0.175, 0.8704, 0.0057], ["O", 0.6429, 0.9943, 0.3221]]}, "structure_after_r2scan": {"lattice_angstrom": [[11.285, -0.099, -0.127], [-0.099, 11.301, -0.199], [-0.127, -0.199, 11.251]], "sites_fractional": [["O", 0.8487, 0.03, 0.8053], ["Y", 0.8933, 0.1868, 0.286], ["Ta", 0.9684, 0.6531, 0.4986], ["Ta", 0.0953, 0.2221, 0.5157], ["O", 0.2058, 0.7591, 0.2176], ["O", 0.1149, 0.0503, 0.8303], ["O", 0.902, 0.5564, 0.3703], ["Y", 0.995, 0.1878, 0.7818], ["O", 0.8535, 0.7544, 0.5682], ["Y", 0.1655, 0.4803, 0.6262], ["O", 0.4027, 0.752, 0.7954], ["Y", 0.2998, 0.0737, 0.3611], ["Y", 0.725, 0.6686, 0.7108], ["O", 0.5532, 0.1589, 0.5679], ["O", 0.0327, 0.0858, 0.5999], ["O", 0.4519, 0.9946, 0.7269], ["O", 0.2645, 0.1465, 0.5593], ["Y", 0.4792, 0.3348, 0.165], ["O", 0.9043, 0.0013, 0.0288], ["O", 0.1373, 0.6485, 0.5333], ["O", 0.208, 0.0215, 0.1815], ["Ta", 0.8865, 0.6408, 0.9769], ["O", 0.3805, 0.9993, 0.0219], ["Y", 0.6676, 0.0291, 0.68], ["O", 0.5917, 0.8765, 0.5351], ["Y", 0.5418, 0.8108, 0.3432], ["Y", 0.2192, 0.7194, 0.878], ["O", 0.1217, 0.8196, 0.7512], ["O", 0.0206, 0.7601, 0.3698], ["Y", 0.8075, 0.4138, 0.4888], ["O", 0.3887, 0.9081, 0.2717], ["O", 0.8269, 0.2506, 0.8754], ["O", 0.3342, 0.8512, 0.573], ["O", 0.2489, 0.5302, 0.8133], ["Y", 0.7276, 0.5792, 0.2428], ["Y", 0.5611, 0.6038, 0.0221], ["O", 0.6266, 0.8464, 0.7628], ["O", 0.7204, 0.2552, 0.3609], ["O", 0.7962, 0.2009, 0.0975], ["Y", 0.4385, 0.5365, 0.7521], ["O", 0.8885, 0.5368, 0.1238], ["O", 0.095, 0.3081, 0.6729], ["O", 0.9502, 0.7803, 0.1224], ["Y", 0.3463, 0.6042, 0.1951], ["Y", 0.0601, 0.9143, 0.2469], ["Y", 0.2337, 0.7679, 0.4234], ["Y", 0.0384, 0.6277, 0.2056], ["O", 0.0735, 0.2789, 0.9543], ["O", 0.0553, 0.6392, 0.9715], ["Y", 0.4083, 0.2047, 0.7042], ["O", 0.3591, 0.46, 0.594], ["O", 0.7572, 0.0721, 0.5186], ["O", 0.1618, 0.3741, 0.4586], ["O", 0.1767, 0.5041, 0.1579], ["O", 0.1709, 0.9444, 0.4255], ["Y", 0.9926, 0.9001, 0.8793], ["Y", 0.1828, 0.9737, 0.6455], ["Y", 0.7826, 0.8754, 0.1464], ["O", 0.617, 0.5749, 0.8406], ["O", 0.9953, 0.3208, 0.2085], ["O", 0.8475, 0.4968, 0.8977], ["O", 0.3763, 0.7458, 0.0424], ["O", 0.4033, 0.4838, 0.0394], ["Ta", 0.6187, 0.1362, 0.4119], ["Y", 0.2409, 0.3945, 0.9597], ["Y", 0.9118, 0.3544, 0.0378], ["O", 0.9374, 0.2653, 0.468], ["O", 0.307, 0.2314, 0.8664], ["O", 0.6706, 0.9766, 0.0286], ["O", 0.8598, 0.7451, 0.8481], ["O", 0.7364, 0.6984, 0.0555], ["O", 0.5073, 0.3574, 0.7733], ["O", 0.2922, 0.2671, 0.117], ["O", 0.3862, 0.4364, 0.2928], ["O", 0.4763, 0.1811, 0.3259], ["O", 0.3952, 0.6739, 0.3855], ["Y", 0.1811, 0.3438, 0.2641], ["Ta", 0.777, 0.0959, 0.9587], ["Ta", 0.3036, 0.8834, 0.1165], ["Y", 0.5212, 0.9468, 0.9064], ["O", 0.1239, 0.1668, 0.35], ["O", 0.6564, 0.4973, 0.3978], ["O", 0.7258, 0.4676, 0.6508], ["O", 0.6271, 0.1121, 0.8583], ["O", 0.6347, 0.4476, 0.1076], ["O", 0.957, 0.522, 0.5956], ["Y", 0.8067, 0.9042, 0.4422], ["Ta", 0.4767, 0.8195, 0.6557], ["O", 0.893, 0.988, 0.2918], ["Y", 0.6913, 0.3891, 0.8143], ["O", 0.7356, 0.7743, 0.3111], ["Y", 0.2182, 0.1189, 0.9919], ["Y", 0.4751, 0.5155, 0.4552], ["O", 0.5435, 0.6633, 0.2081], ["O", 0.5303, 0.6576, 0.6152], ["O", 0.1686, 0.876, 0.0033], ["O", 0.6416, 0.9915, 0.3245]]}, "run_times": ["r²SCAN and HSE06 on the channel's crystal in our DFT code (4 atoms): 11 s on 16 vCPUs (Intel Xeon).", "melt, quench and vibrations of the glass with PET-MAD, 6 runs (97 atoms): 1,615 to 3,636 s each on 4 vCPUs (AMD EPYC).", "r²SCAN relaxation of the glass in our DFT code, 6 runs (97 atoms): 122 to 611 s each on 16 vCPUs (AMD EPYC, Intel Xeon).", "levels of the glass in our DFT code, once with HSE06 and twice with dielectric-dependent PBE0, 6 runs (97 atoms): 213 to 469 s each on 16 vCPUs (AMD EPYC, Intel Xeon).", "melt and quench of the insulator on the channel with PET-MAD, 10 runs (285 atoms): 750 to 3,340 s each on 16 vCPUs (AMD EPYC, Intel Xeon).", "r²SCAN relaxation of the stack in our DFT code, 10 runs (375 atoms): 489 to 903 s each on 16 vCPUs (AMD EPYC, Intel Xeon)."]}